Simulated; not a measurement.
{"formula": "Sc2SiO5", "space_group": "I4_1/amd", "property": "elastic stiffness", "method": {"name": "r²SCAN, from the stresses under strains of about 1% with the atoms relaxed, at 0 K", "program": "dft", "known_error": "In our tests of r²SCAN on semiconductors and insulators without moments, the bulk modulus was typically 6% from the measured one (167 crystals), and the shear modulus 4%, mostly too high (57)."}, "notes": ["The constants are the independent ones, in Voigt's notation, with x along a and y in the plane of a and b.", "The first three moduli are a polycrystal's, as Hill's means of Reuss's and Voigt's bounds, and they give the sound speeds and the Debye temperature. The hydrostatic bulk modulus is a single crystal's, in the limit of zero pressure. The minimum conductivity is Cahill's estimate of what vibrations alone would carry in the same solid fully disordered, at high temperature, and isn't the crystal's.", "An elastically stable crystal can still have unstable vibrations.", "The remaining notes are on the crystal's structure and ground state.", "The gap in r²SCAN is typically 20 to 30% too narrow, by our tests."], "values": {"bulk_modulus_GPa": 178, "shear_modulus_GPa": 96.4, "young_modulus_GPa": 245, "poisson_ratio": 0.27, "elastically_stable": true, "elastic_constants_GPa": {"C11": 360, "C12": 121, "C13": 114, "C33": 230, "C44": 98.3, "C66": 91.4}, "density_g_per_cm3": 3.32, "hydrostatic_bulk_modulus_GPa": 174, "bulk_modulus_bounds_GPa": [174, 183], "shear_modulus_bounds_GPa": [95.0, 97.8], "universal_anisotropy_index": 0.19, "bulk_over_shear_modulus": 1.85, "young_moduli_along_x_y_z_GPa": [290, 290, 176], "linear_compressibilities_along_x_y_z_per_TPa": [1.37, 1.37, 3.0], "longitudinal_sound_speed_km_per_s": 9.62, "transverse_sound_speed_km_per_s": 5.39, "mean_sound_speed_km_per_s": 6.0, "debye_temperature_K": 772, "minimum_lattice_thermal_conductivity_W_per_m_K": 2.1}, "measured": ["Measured on Sc2SiO5 (C2/c): density 3.49 g/cm³.", "Measured on Sc2SiO5 (monoclinic C2/c): density 3.52 g/cm³ (single crystal)."], "structure": {"origin_choice": 2, "cell": {"a": 5.586, "c": 12.716}, "sites": [["Sc", "8c", 0, 0, 0], ["Si", "4b", 0, 0.25, 0.375], ["O", "4a", 0, 0.75, 0.125], ["O", "16h", 0, 0.0025, 0.3062]], "relaxed_in": "r²SCAN", "starting_structure": "a calculated one from the Alexandria database"}, "ground_state": {"method": "r²SCAN", "program": "dft", "energy_above_hull_meV_per_atom": 65, "magnetic_order": "none"}, "notes_on_the_results": {"notes": ["The remaining notes are on the crystal's structure and ground state.", "Another structure of this formula, one from the Materials Project in space group C2/c, lies 49 meV per atom below the crystal."]}, "run_times": {"this_property": ["r²SCAN relaxation in a fixed cell for the elastic constants, 5 runs (16 atoms, 147 k-points): from 6 s (1 step) to 18 s (5 steps) on 16 vCPUs (AMD EPYC), summing to 62 s."]}}